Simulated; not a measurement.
{"formula": "C4O4N4Cl2", "space_group": "P2_1/c", "property": "orbital make-up of the electronic states", "method": {"name": "r²SCAN+rVV10, with Löwdin's projections of the states", "program": "our DFT code", "known_error": "In our tests on 61 crystals, our DFT code and VASP agreed within 0.05 eV on a centre and 1 point on a share nine times in ten, but another choice of orbitals often changes a share by 10 to 60% of itself, and typically moves a centre by 0.1 eV, or by 0.3 for an early metal's d and 0.7 for a metal's p."}, "notes": ["Our DFT code projects the states on free atoms' orbitals, made orthogonal by Löwdin's method, and our own script averages over energy, so counts and shares are approximate.", "A shell's centre is the mean energy of the middle 80% of its filled states, over all its element's atoms, and its marks are the means around their 10% and 90% points. Its count includes its share of the bonds, so a formally empty shell has one too.", "Energies are from the valence-band top, and states are counted down to −12 eV. A shell may have gaps between its marks, so its centre is a mean and needn't be a level. Weight in a distant band can pull a mark far out, and the centre too.", "The shares of the highest filled and the lowest empty state are means over any states that are degenerate with them. Those within 0.3 eV can differ, since a flatter band nearby can outweigh that state.", "The rest of the states lies in shells that aren't named, such as most elements' outer s, or in no orbital, as between the atoms.", "The remaining notes are on the crystal's structure and ground state.", "In a crystal of molecules, the gap in r²SCAN+rVV10 was typically 35 to 45% narrower than by G₀W₀ in our tests."], "caution": "Some of these results are doubtful; see the notes after them.", "values": {"filled_shells": {"C 2p": {"electrons_per_atom": 2.1, "centre_eV": -5.95, "lower_mark_eV": -9.8, "upper_mark_eV": -1.1}, "O 2p": {"electrons_per_atom": 4.1, "centre_eV": -4.56, "lower_mark_eV": -8.6, "upper_mark_eV": -0.9}, "N 2p": {"electrons_per_atom": 2.6, "centre_eV": -6.28, "lower_mark_eV": -10.4, "upper_mark_eV": -1.2}, "Cl 3p": {"electrons_per_atom": 4.9, "centre_eV": -3.69, "lower_mark_eV": -7.4, "upper_mark_eV": -1.8}}, "shares_within_0.3_eV_of_the_valence_band_top_percent": {"O 2p": 45, "N 2p": 26, "C 2p": 18, "Cl 3p": 9, "the rest": 1}, "shares_within_0.3_eV_of_the_conduction_band_bottom_percent": {"N 2p": 46, "O 2p": 32, "C 2p": 16, "Cl 3p": 3, "the rest": 3}, "shares_of_the_highest_filled_state_percent": {"O 2p": 45, "N 2p": 25, "C 2p": 18, "Cl 3p": 10, "the rest": 1}, "shares_of_the_lowest_empty_state_percent": {"N 2p": 48, "O 2p": 31, "C 2p": 16, "Cl 3p": 3, "the rest": 2}}, "structure": {"cell": {"a": 9.044, "b": 5.974, "c": 15.617, "beta": 114.92}, "sites": [["C", "4e", 0.1985, 0.185, 0.222], ["C", "4e", 0.2019, 0.1057, 0.1374], ["C", "4e", 0.2701, 0.0746, 0.3103], ["C", "4e", 0.2768, 0.6006, 0.6332], ["O", "4e", 0.0774, 0.0808, 0.6007], ["O", "4e", 0.0867, 0.5229, 0.2464], ["O", "4e", 0.4116, 0.7486, 0.8766], ["O", "4e", 0.4116, 0.6015, 0.2264], ["N", "4e", 0.1213, 0.1196, 0.7027], ["N", "4e", 0.1306, 0.245, 0.0669], ["N", "4e", 0.3398, 0.6194, 0.8131], ["N", "4e", 0.3398, 0.7212, 0.7101], ["Cl", "4e", 0.2721, 0.1816, 0.411], ["Cl", "4e", 0.2954, 0.6866, 0.5351]], "relaxed_in": "r²SCAN+rVV10", "starting_structure": "a measured one from the Crystallography Open Database"}, "ground_state": {"method": "r²SCAN+rVV10", "program": "our DFT code", "energy_above_hull_meV_per_atom": 775, "magnetic_order": "none"}, "notes_on_the_results": {"notes": ["What a shell has below the lowest energy that is counted, as in the 2s bands of N, O and F, is left out, so its count can be short. That limit may run through a band here, so the marks and centres of N 2p may depend on it."]}, "run_times": {"this_property": ["Our DFT code, r²SCAN+rVV10 single point with density of states (56 atoms, 45 k-points, 280-point k-mesh for the density of states): 4.6 min on 16 vCPUs (Intel Xeon)."]}}